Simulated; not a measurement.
{"formula": "C18H30Ag6N4O18S2", "space_group": "P-1", "property": "orbital make-up of the electronic states", "method": {"name": "r²SCAN+rVV10, with Löwdin's projections of the states", "program": "our DFT code", "known_error": "In our tests on 61 crystals, our DFT code and VASP agreed within 0.05 eV on a centre and 1 point on a share nine times in ten, but another choice of orbitals often changes a share by 10 to 60% of itself, and typically moves a centre by 0.1 eV, or by 0.3 for an early metal's d and 0.7 for a metal's p."}, "notes": ["Our DFT code projects the states on free atoms' orbitals, made orthogonal by Löwdin's method, and our own script averages over energy, so counts and shares are approximate.", "A shell's centre is the mean energy of the middle 80% of its filled states, over all its element's atoms, and its marks are the means around their 10% and 90% points. Its count includes its share of the bonds, so a formally empty shell has one too.", "What a shell has below the lowest energy that is counted, as in the 2s bands of N, O and F, is left out, so its count can be short.", "Energies are from the valence-band top, and states are counted down to −12 eV. A shell may have gaps between its marks, so its centre is a mean and needn't be a level. Weight in a distant band can pull a mark far out, and the centre too.", "The shares of the highest filled and the lowest empty state are means over any states that are degenerate with them. Those within 0.3 eV can differ, since a flatter band nearby can outweigh that state.", "The rest of the states lies in shells that aren't named, such as most elements' outer s, or in no orbital, as between the atoms. Most metals' empty p shells aren't projected on, so their neighbours' counts and shares take in part of that weight.", "The remaining notes are on the crystal's structure and ground state.", "r²SCAN+rVV10 puts Cu's and Ag's filled d levels too high, so such a compound's gap is typically 0.6 to 1.1 eV too narrow, and can close."], "caution": "The crystal's structure or ground state is in some doubt; see the notes after the results.", "structure": {"cell": {"a": 7.446, "b": 8.025, "c": 13.763, "alpha": 78.46, "beta": 73.64, "gamma": 71.24}, "sites": [["Ag", "1a", 0, 0, 0], ["Ag", "1f", 0.5, 0, 0.5], ["Ag", "2i", 0.044, 0.3315, 0.9159], ["Ag", "2i", 0.2442, 0.1223, 0.6761], ["C", "2i", 0.1716, 0.8541, 0.3183], ["C", "2i", 0.272, 0.4522, 0.4967], ["C", "2i", 0.3291, 0.3811, 0.4063], ["C", "2i", 0.3357, 0.8843, 0.3519], ["C", "2i", 0.3436, 0.7198, 0.0809], ["C", "2i", 0.3508, 0.5788, 0.6253], ["C", "2i", 0.4029, 0.508, 0.531], ["C", "2i", 0.4519, 0.3524, 0.9012], ["C", "2i", 0.4816, 0.634, 0.6551], ["O", "2i", 0.0179, 0.2465, 0.3433], ["O", "2i", 0.0623, 0.4388, 0.7176], ["O", "2i", 0.1233, 0.641, 0.8051], ["O", "2i", 0.2331, 0.9108, 0.8391], ["O", "2i", 0.2574, 0.6021, 0.0878], ["O", "2i", 0.2745, 0.8828, 0.0626], ["O", "2i", 0.3014, 0.9204, 0.4413], ["O", "2i", 0.3827, 0.2461, 0.1485], ["O", "2i", 0.4939, 0.8702, 0.2852], ["N", "2i", 0.0172, 0.1116, 0.6081], ["N", "2i", 0.3387, 0.2236, 0.9332], ["H", "2i", 0.0072, 0.1937, 0.5419], ["H", "2i", 0.052, 0.987, 0.5888], ["H", "2i", 0.1258, 0.4645, 0.5433], ["H", "2i", 0.1566, 0.9393, 0.2468], ["H", "2i", 0.1878, 0.8153, 0.8285], ["H", "2i", 0.2159, 0.7175, 0.301], ["H", "2i", 0.2278, 0.3383, 0.3808], ["H", "2i", 0.2861, 0.2172, 0.2077], ["H", "2i", 0.3681, 0.8558, 0.846], ["H", "2i", 0.3376, 0.3755, 0.1318], ["H", "2i", 0.3413, 0.1704, 1.0067], ["H", "2i", 0.375, 0.4697, 0.9404], ["H", "2i", 0.4052, 0.1225, 0.8894], ["H", "2i", 0.441, 0.6878, 0.7266], ["H", "2i", 0.4648, 0.3948, 0.8197], ["S", "2i", 0.1123, 0.6048, 0.7068]], "relaxed_in": "r²SCAN+rVV10", "starting_structure": "a measured one from the Crystallography Open Database"}, "values": {"filled_shells": {"Ag 4d": {"electrons_per_atom": 9.8, "centre_eV": -2.48, "lower_mark_eV": -4.0, "upper_mark_eV": -1.1}, "C 2p": {"electrons_per_atom": 2.5, "centre_eV": -5.87, "lower_mark_eV": -9.3, "upper_mark_eV": -2.3}, "O 2p": {"electrons_per_atom": 4.8, "centre_eV": -4.55, "lower_mark_eV": -8.4, "upper_mark_eV": -1.9}, "N 2p": {"electrons_per_atom": 4.0, "centre_eV": -6.09, "lower_mark_eV": -8.9, "upper_mark_eV": -2.0}, "H 1s": {"electrons_per_atom": 0.5, "centre_eV": -6.81, "lower_mark_eV": -9.3, "upper_mark_eV": -4.1}, "S 3p": {"electrons_per_atom": 1.3, "centre_eV": -7.5, "lower_mark_eV": -9.1, "upper_mark_eV": -5.1}}, "shares_within_0.3_eV_of_the_valence_band_top_percent": {"Ag 4d": 57, "O 2p": 25, "N 2p": 9, "C 2p": 2, "H 1s": 1, "the rest": 7}, "shares_within_0.3_eV_of_the_conduction_band_bottom_percent": {"C 2p": 87, "O 2p": 4, "Ag 4d": 1, "S 3p": 1, "the rest": 6}, "shares_of_the_highest_filled_state_percent": {"Ag 4d": 53, "O 2p": 27, "N 2p": 11, "C 2p": 2, "the rest": 7}, "shares_of_the_lowest_empty_state_percent": {"C 2p": 86, "O 2p": 4, "Ag 4d": 1, "S 3p": 1, "the rest": 7}}, "ground_state": {"method": "r²SCAN+rVV10", "program": "our DFT code", "energy_above_hull_meV_per_atom": 190, "magnetic_order": "none"}, "notes_on_the_results": {"notes": ["The remaining notes are on the crystal's structure and ground state.", "Its volume ends 5% smaller than in the measured structure from which it began."]}, "run_times": {"this_property": ["Our DFT code, r²SCAN+rVV10 single point with density of states (78 atoms, 48 k-points, 320-point k-mesh for the density of states): 7.3 min on 16 vCPUs (AMD EPYC)."]}}